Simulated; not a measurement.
{"formula": "C26H24Br2CuN4O8", "space_group": "P-1", "property": "magnetic ground state among collinear orders", "method": {"name": "r²SCAN+rVV10", "program": "dft", "known_error": "On insulators without a U in our tests, it told rightly whether a magnet has a net moment or is an antiferromagnet in 124 of 135, missed measured ordered moments by 0.4 μB on average, and gave an order to 9 of 22 that really have none. Its competing phases and elements may have used any of our builds. Put on one zero, their energies agreed within 0.13 meV per atom in nine of ten, but about one magnetic run in fifty ended in another state."}, "notes": ["The moments are spins alone, and a site's is that within a sphere whose radius is about 0.4 of its atom's shortest bond.", "A label such as N1 counts that element's sites, in the structure's order.", "r²SCAN binds monovalent Cu in oxides too weakly against divalent Cu and the metal, by about 0.1 eV for each Cu atom in our test against measurement. So it makes Cu₂O unstable against CuO and Cu, though the real one is stable.", "Without a U, the gap in r²SCAN+rVV10 of a compound with moments on an open d shell can be several times too narrow."], "caution": "Some of these results are doubtful; see the notes after them.", "values": {"magnetic_order": "ferromagnetic", "kind_of_order_is_decided_in_this_method": false, "net_moment_μB_per_formula_unit": 1.0, "magnetisation_T": 0.017, "site_moments_μB": {"N1": 0.05, "Cu": 0.67, "O1": 0.06}}, "structure": {"cell": {"a": 7.688, "b": 9.533, "c": 9.8, "alpha": 75.01, "beta": 74.37, "gamma": 84.12}, "sites": [["N", "2i", 0.0005, 0.0818, 0.7925], ["N", "2i", 0.3391, 0.8528, 0.5671], ["H", "2i", 0.0101, 0.7573, 0.6081], ["H", "2i", 0.0654, 0.4978, 0.8067], ["H", "2i", 0.1285, 0.6387, 0.2765], ["H", "2i", 0.256, 0.2725, 0.4774], ["H", "2i", 0.2536, 0.164, 0.7402], ["H", "2i", 0.2542, 0.9927, 0.1704], ["H", "2i", 0.2444, 0.7932, 0.6493], ["H", "2i", 0.2629, 0.8381, 0.9053], ["H", "2i", 0.405, 0.9571, 0.854], ["H", "2i", 0.3916, 0.2278, 0.0558], ["H", "2i", 0.436, 0.8944, 0.5979], ["H", "2i", 0.4161, 0.6389, 0.8571], ["Cu", "1a", 0, 0, 0], ["C", "2i", 0.0093, 0.8027, 0.4949], ["C", "2i", 0.0294, 0.263, 0.0869], ["C", "2i", 0.0769, 0.4721, 0.1818], ["C", "2i", 0.1408, 0.1547, 0.697], ["C", "2i", 0.1404, 0.2145, 0.5522], ["C", "2i", 0.144, 0.9346, 0.2521], ["C", "2i", 0.1502, 0.3549, 0.1213], ["C", "2i", 0.1547, 0.8789, 0.3955], ["C", "2i", 0.1842, 0.5482, 0.2292], ["C", "2i", 0.3194, 0.9114, 0.4331], ["C", "2i", 0.3332, 0.3165, 0.1055], ["C", "2i", 0.3645, 0.5041, 0.217], ["C", "2i", 0.4417, 0.3902, 0.1545], ["O", "2i", 0.1042, 0.1817, 0.0015], ["O", "2i", 0.1363, 0.7328, 0.851], ["O", "2i", 0.3133, 0.9105, 0.9384], ["O", "2i", 0.4318, 0.9945, 0.3397], ["Br", "2i", 0.4896, 0.3983, 0.7106]], "relaxed_in": "r²SCAN+rVV10", "starting_structure": "a measured one from the Crystallography Open Database"}, "ground_state": {"method": "r²SCAN+rVV10", "program": "dft", "energy_above_hull_meV_per_atom": 226}, "notes_on_the_results": {"notes": ["The magnetic order is undecided, since the lowest states are too close to rank with confidence. One of them has opposed spins and no net moment, and the values are for another. The spins lie 7.7 Å or more apart and hardly couple, so they would be paramagnetic at all but the lowest temperatures.", "This is the lowest state found from nine collinear starts. With the full k-points, and relaxed only where that promised a gain, the best other state, in which the share of Cu–Cu pairs that are opposed is all at 7.69 Å, all at 9.53 Å and all at 9.80 Å, lies within 0.1 meV per Cu of it."]}}